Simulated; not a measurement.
{"formula": "Au2Al", "space_group": "Pnnm", "property": "surface energy and work function", "of": {"face": "(1 0 0)", "termination": "half a plane of Au, with half a plane of Au at 1.40 Å and Au at 1.53 Å beneath it as cut"}, "method": {"name": "r²SCAN on a slab", "program": "dft", "known_error": "In our r²SCAN tests, work functions were 0.2 eV too low on average and up to 0.7 (37 faces of 16 crystals), and five elements' mean surface energies within 21% of measurement; compounds' are untested."}, "notes": ["The surface stress is rough: in our test on one face of a metal, it went from 0.8 to 1.9 N/m with the mesh and the thickness.", "The cut isn't flat, but goes round some atoms.", "The cut breaks 25.4 Au–Au (2.76 to 2.93 Å) and 21.7 Au–Al (2.76 to 3.08 Å) bonds per nm², for the two new faces together.", "The slab is bare and stoichiometric. A learned potential (PET-OMat) chose its cut and starting positions, from which r²SCAN relaxed it, with its middle held. A reconstruction may have been missed, and no other thickness was tried.", "The values leave out spin–orbit coupling."], "caution": "The crystal's structure or ground state is in some doubt; see the notes after the results.", "values": {"surface_energy_J_per_m2": 1.2, "work_function_eV": 4.82, "tensile_surface_stress_averaged_over_directions_N_per_m": 2.6, "outer_atoms_move_out_from_slab_middle_A": {"Au": -0.5}}, "structure": {"cell": {"a": 8.924, "b": 17.114, "c": 3.225}, "sites": [["Au", "4g", 0.3264, 0.4046, 0], ["Au", "4g", 0.3306, 0.7871, 0], ["Au", "4g", 0.3446, 0.0143, 0], ["Au", "4g", 0.3615, 0.1863, 0], ["Au", "4g", 0.3652, 0.6068, 0], ["Al", "2a", 0, 0, 0], ["Al", "4g", 0.0218, 0.7981, 0], ["Al", "4g", 0.0296, 0.4015, 0]], "relaxed_in": "r²SCAN", "starting_structure": "a calculated one from the Materials Project", "slab": {"atoms": 60, "thickness_A": 17.8, "surface_cell": {"a": 3.22, "b": 17.11, "gamma": 90.0}}}, "ground_state": {"method": "r²SCAN", "program": "dft", "energy_above_hull_meV_per_atom": 9, "magnetic_order": "none"}, "notes_on_the_results": {"notes": ["Another cut of this face gives 1.21 J/m².", "The remaining notes are on the crystal's structure and ground state.", "Another structure of this formula, one built by analogy in space group Cmc2_1, lies 5 meV per atom below the crystal."]}, "run_times": {"this_property": ["The learned potential PET-OMat, first guess at the structure, which DFT may not use (30 atoms): 11 s on 4 vCPUs (AMD EPYC).", "The learned potential PET-OMat, screening and relaxations of candidate slabs, 6 runs: from 10 s (at most 112 atoms) to 6.9 min (at most 146 atoms, 5 faces) on 16 vCPUs (AMD EPYC), summing to 15 min.", "r²SCAN relaxation in a fixed cell, 4 runs (cell with vacuum): from 92 s (30 atoms, 60 k-points, 5 steps) to 15 min (120 atoms, 10 k-points, 7 steps) on 16 vCPUs (Intel Xeon), summing to 23 min.", "r²SCAN single point, 7 runs: from 48 s (30 atoms, 119 k-points, cell with vacuum) to 7.3 min (120 atoms, 21 k-points, cell with vacuum) on 16 vCPUs, summing to 17 min.", "Together these used 15 vCPU-hours.", "These runs were for 4 cuts of its faces together."]}}